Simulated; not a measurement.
{"what": "Modifying a surface, as before an etch: added H, on bare ZrN(100)", "coverage": "4 H atoms in the cell, which is 4.8 per nm², or 1/2 for each (1×1) cell of the unreconstructed face", "series": "The coverage changes, through 1, 2, 4, 6, 8, 12, 16 and 24 in the cell.", "method": "Plane-wave PAW DFT in our DFT code, with a smooth cutoff centred on 570 eV, a shifted 4×4 mesh, a dipole correction, and Gaussian smearing of 0.2 eV, extrapolated to zero. Slabs and gases were relaxed in r²SCAN+rVV10. RPBE and rev-vdW-DF2 are single points on the r²SCAN+rVV10 structures and lattice, and of those only rev-vdW-DF2 has dispersion. The cell keeps the untreated lattice, so a modified layer can be strained. Energies have no zero-point, thermal or spin–orbit terms, and none is a barrier. Each slab's energy had a search for lower electronic states, spin-polarised ones included. Each gas is the lowest of a few shapes, in each functional's own lowest spin, which needn't be the measured ground state.", "starting_surface": "Zr₃₂N₃₂, over 83.8 Å². The slab was cut from the bulk crystal, with 4 atomic layers. The lowest 2 are held at the bulk's places.", "search": "Basin hopping with short anneals, on the learned potentials PET-MAD-XS and PET-MAD-S (1.6), which have no spin, tried 7,883 structures, with the added atoms on the surface, in its bonds and beneath it. From the lowest, 200 more were tried on another learned potential. The lowest structures on like materials and with other added elements were also tried here, first on a learned potential. The surface's own atoms could move, but none was added or lost. A structure didn't count if a molecule had come off (but for a hydride that hydrogen bonds hold), if two like added atoms had bonded, if one lay among the held atoms, or if it stood over 6 Å above the starting top. DFT calculated 20 of them and relaxed 7, with PET-MAD-S choosing the optimiser's steps. DFT ranked them without spin, apart from the few that had a search for lower states. The lowest in this cell needn't be the real surface's form, nor one that it can reach.", "known_errors": "This surface's values haven't been checked against measurements. On elemental metals, r²SCAN+rVV10 overbound 14 measured adatoms by a mean 12% of their bonds (0.41 eV), and RPBE erred by 5%. Against nine measured enthalpies of reactions among main-group gases, the bare electronic energies were off by a mean 2% (0.16 eV) in r²SCAN+rVV10, 8% in RPBE, 5% in rev-vdW-DF2 and 2% in HSE06. Against four of tungsten's fluorides, which also lack spin–orbit coupling, r²SCAN+rVV10 overbound by a mean 7% (0.9 eV). Removal energies haven't been checked against measurements, and aren't etch rates. They can jump by several eV between coverages, with how well the hole heals. Of about 1,600 whose remaining atoms another calculation also reached, a fifth were over 10% lower with the rest in its lowest known form. RPBE's removal energies can be far below the others'. In one test each on Si, TiN and HfO₂, relaxing the slabs in RPBE at its own volume raised them by 1, 5 and 19% (up to 0.65 eV), which closed under a fifth of that difference. A second search, twice as hard and from another seed, ended over 0.05 eV a cell above or below the first in 3 of 78 plain overlayers, and in 33 of 76 rebuilt layers. Those 33 differed by a median 3% of the mean reaction energy (0.04 eV), and four by over 10%. On the same structures and one k-point, VASP differed from our DFT code by a mean 0.7% in both 173 reaction energies (0.01 eV) and 100 removal energies (0.03 eV). Lower structures can still have been missed. A rebuilt layer's shift of levels depends on the structure that its search ended in, which all the methods share. In 76 such layers a second search moved it by a mean 22% (0.24 eV) in r²SCAN+rVV10, and by up to 2 eV, with a change of sign. It moved 78 plain overlayers' shifts by a mean 4%, and seven of those by 0.05 to 0.5 eV.", "lowest_structure_in_r²SCAN+rVV10": "Back bonds broken in the cell: 1. Added atoms that lie beneath a neighbour: 0.", "reaction_energies_eV (negative is downhill)": [{"reaction": "1/2 H₂(g) → H(surface)", "mean_from_the_starting_surface": {"r²SCAN+rVV10": -0.14, "RPBE": 0.12, "rev-vdW-DF2": 0.01}, "methods_on_its_sign": "they disagree", "mean_from_2_to_4_in_the_cell": {"r²SCAN+rVV10": -0.06, "RPBE": 0.22, "rev-vdW-DF2": 0.05}}, {"reaction": "H(g) → H(surface)", "mean_from_the_starting_surface": {"r²SCAN+rVV10": -2.48, "RPBE": -2.17, "rev-vdW-DF2": -2.42}, "methods_on_its_sign": "they agree"}], "taking_off_an_atom": {"about": "The energy to take one atom of the surface into the gas, alone or with ligands from within 5 Å. PET-MAD-S ranked up to 12 unlike atoms that have enough within that reach, mostly with only their own and the nearest others, and DFT relaxed what the easiest of those left behind. That had no further search, so each value is an upper bound on its reaction's energy in this cell. A lone atom was taken from a modified site. Bonds and moves are net changes, since a like atom can drop into the hole. Only these products were tried.", "from_this_surface": [{"leaves_as": "Zr(g)", "its_unpaired_electrons_in_r²SCAN+rVV10": 4, "energy_eV": {"r²SCAN+rVV10": 9.2, "RPBE": 8.52, "rev-vdW-DF2": 9.96}, "methods_on_the_sign": "they agree", "bonds_cut": {"Zr–N": 4, "Zr–H": 4}, "atoms_tried": 2, "largest_move_of_the_rest_Å": 1.71}, {"leaves_as": "NH₃(g)", "its_unpaired_electrons_in_r²SCAN+rVV10": 0, "energy_eV": {"r²SCAN+rVV10": 3.21, "RPBE": 1.63, "rev-vdW-DF2": 2.78}, "methods_on_the_sign": "they agree", "bonds_cut": {"Zr–N": 5, "Zr–H": 6}, "its_ligands": "It had none of its 3 ligands, and took 3 from other atoms.", "atoms_tried": 2, "largest_move_of_the_rest_Å": 0.43}], "from_the_starting_surface": [{"leaves_as": "Zr(g)", "its_unpaired_electrons_in_r²SCAN+rVV10": 4, "energy_eV": {"r²SCAN+rVV10": 8.88, "RPBE": 8.31, "rev-vdW-DF2": 9.48}, "methods_on_the_sign": "they agree", "bonds_cut": {"Zr–N": 5}, "atoms_tried": 1, "largest_move_of_the_rest_Å": 0.18}]}, "the_modified_layer": {"about": "All in r²SCAN+rVV10, as means over each group. For the surface's own atoms, two numbers are the values before and after the modification. Bonds are judged by distance. A back bond joins two of the starting surface's atoms, other than H and terminal groups, and counts as broken once it's 25% longer or another atom has gone into it. ICOHP (more negative for a stronger covalent bond, and not a bond energy) and the bond order ICOBI come from our DFT code's own, still provisional projection, and compare only between bonds of the same elements. Bader's charges are left out where their basins are in doubt. Löwdin's depend on the projection, and show only trends.", "added_atoms": [{"atoms": "4 H, bonded to 2 Zr", "height_over_those_Å": 1.37, "Bader_charge_e": -0.56, "Löwdin_charge_e": -0.27, "H–Zr": {"length_Å": 2.121, "ICOHP_eV": -2.02, "ICOBI": 0.38}}], "lowest_and_highest_added_atom_over_the_starting_top_Å": [1.62, 1.62], "mean_distance_to_the_nearest_like_added_atom_Å": {"H": 2.53}, "the_surface's_atoms": [{"atoms": "4 Zr, bonded to 1 H of the added atoms", "rise_Å": 0.13, "Bader_charge_e": [1.99, 2.15], "change_of_Löwdin_charge_e": 0.11, "back_bonds_an_atom": {"before": 5.0, "kept": 5.0}, "kept_back_bonds": {"to": "N", "length_Å": [2.268, 2.28], "ICOHP_eV": [-3.69, -3.57], "ICOBI": [0.581, 0.557]}}, {"atoms": "1 Zr, bonded to 4 H of the added atoms", "rise_Å": 0.67, "Bader_charge_e": [2.0, 2.21], "change_of_Löwdin_charge_e": 0.13, "back_bonds_an_atom": {"before": 5.0, "kept": 4.0, "broken": 1.0}, "kept_back_bonds": {"to": "N", "length_Å": [2.293, 2.437], "ICOHP_eV": [-3.58, -2.47], "ICOBI": [0.555, 0.401]}}], "broken_back_bonds_in_the_cell": 1}, "levels_eV": {"work_function_before_and_after": {"r²SCAN+rVV10": [2.29, 3.67], "RPBE": [2.13, 3.54], "rev-vdW-DF2": [2.72, 3.98]}, "its_change": {"r²SCAN+rVV10": 1.39, "RPBE": 1.42, "rev-vdW-DF2": 1.25}}, "other_structures": {"others_that_r²SCAN+rVV10_relaxed_to_within_0.01_to_0.2_eV_a_cell": 2, "some_with_other_sites_or_bonds (which needn't be the next lowest)": [{"r²SCAN+rVV10_energy_above_this_one_eV_a_cell": 0.16, "added_atoms": "3 H bonded to 2 Zr; 1 H bonded to 1 Zr. Broken bonds of the surface's own: 0."}]}, "structure": {"about": "Relaxed in r²SCAN+rVV10, in Cartesian Å, and without its 32 deepest atoms.", "cell": [[9.154, 0.0, 0.0], [0.0, 9.154, 0.0], [0.0, 0.0, 26.0]], "added": ["H 3.31 1.26 10.54", "H 3.31 7.89 10.54", "H 5.84 7.89 10.54", "H 5.84 1.27 10.54"], "others": ["Zr 4.58 0.00 9.44", "N 6.84 4.58 8.92", "N 9.15 2.27 8.92", "N 2.31 4.58 8.92", "N 0.00 6.89 8.92", "Zr 2.34 6.92 8.90", "Zr 6.82 6.92 8.90", "Zr 6.82 2.24 8.90", "Zr 2.34 2.24 8.90", "Zr 9.15 4.58 8.80", "Zr 9.15 0.00 8.77", "Zr 4.58 4.58 8.77", "N 4.58 6.83 8.71", "N 2.25 0.00 8.71", "N 4.58 2.33 8.71", "N 6.90 0.00 8.71", "N 2.29 6.87 6.68", "N 2.29 2.29 6.68", "N 6.86 6.87 6.68", "N 6.86 2.29 6.68", "N 4.58 0.00 6.64", "N 9.15 0.00 6.64", "N 4.58 4.58 6.64", "N 0.00 4.58 6.62", "Zr 6.88 4.58 6.58", "Zr 0.00 6.86 6.58", "Zr 0.00 2.30 6.58", "Zr 2.28 4.58 6.58", "Zr 4.58 6.91 6.55", "Zr 2.33 0.00 6.55", "Zr 6.82 0.00 6.55", "Zr 4.58 2.24 6.55"]}, "run_times": ["r²SCAN+rVV10 relaxation of the starting surface in our DFT code, with other functionals' single points (64 atoms): 1,320 s on 16 vCPUs (AMD EPYC).", "r²SCAN+rVV10 relaxations of a gas in our DFT code, with other functionals' single points, 4 runs (1 to 4 atoms): 29 to 553 s each on 8 vCPUs (AMD EPYC, Intel Xeon).", "relaxations with the treatment undone, on the learned potential PET-MAD-S (1.6): 35 s on 32 vCPUs (AMD EPYC 9755).", "r²SCAN+rVV10 relaxations of the surfaces that products leave behind, in our DFT code, with other functionals' single points, 2 runs (63 to 64 atoms): 654 to 1,823 s each on 32 vCPUs (Intel Xeon, Intel Xeon 6975P-C).", "basin hopping on the learned potentials PET-MAD-XS and PET-MAD-S (1.6), 2 runs (68 atoms): 677 to 755 s each on 16 vCPUs (AMD EPYC).", "random changes to structures, with no calculation: 9 s on 4 vCPUs (Intel Xeon).", "relaxations with a learned potential, and not DFT, 3 runs (68 atoms): 1 to 17 s each on one shared H100.", "r²SCAN+rVV10 relaxations of a coverage's candidates in our DFT code, with other functionals' single points (68 atoms): 2,658 s on 32 vCPUs (Intel Xeon 6975P-C)."]}